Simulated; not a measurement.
{"formula": "Gd2CuPo2O6(SO4)2", "space_group": "P-1", "property": "Mössbauer parameters", "of": {"nucleus": "155Gd"}, "method": {"name": "r²SCAN", "program": "dft", "known_error": "In our tests its isomer shifts missed 17 measured ones by 0.02 mm/s on average, of a range of 0.7."}, "notes": ["The parameters are for atoms at rest. Velocities are for the γ ray of 86.5 keV. They are calculated without the U, on the structure and in the magnetic order that r²SCAN+U gave. The coupling is eQVzz, for the ground level's tabulated quadrupole moment Q of +1270 mb (Stone, IAEA, INDC(NDS)-0833, 2021).", "The isomer shift is against a source in SmPd₃, from the density at the nucleus by a straight line that is fitted to the measured shifts of 17 sites. Thirteen of those sites are in closely related silicides, and none is in an oxide. In our tests on three metals, Vzz was 0.4 to 1.6 times the measured one.", "Spin–orbit coupling is left out, which can move the gradients at and beside Gd and Po. In our tests it moved some heavy elements' by next to nothing, and Bi's in Bi₂Se₃ by over half.", "The gradients are those of the magnetic state, whose order, uneven filling of the orbitals or slight distortion can give a site a gradient or an asymmetry that the structure's symmetry forbids.", "The remaining notes are on the crystal's structure and ground state.", "Nearly all the compounds of Po from which the hull is built are copies of like elements' compounds, so a missing competing phase is likelier than usual.", "In our tests on ten oxides and oxychlorides of divalent Cu, the gap in r²SCAN with a U missed measured ones by 0.4 eV on average, and was from 1.0 too narrow to 0.4 too wide.", "r²SCAN+U can choose the wrong magnetic order, or give one to a crystal that really has none."], "caution": "The crystal's structure or ground state is in some doubt; see the notes after the results.", "structure": {"cell": {"a": 5.254, "b": 7.961, "c": 8.186, "alpha": 60.75, "beta": 73.92, "gamma": 84.12}, "sites": [["Gd", "2i", 0.0551, 0.2544, 0.5233], ["Cu", "1a", 0, 0, 0], ["Po", "2i", 0.5133, 0.7316, 0.1323], ["S", "2i", 0.2715, 0.7438, 0.7546], ["O", "2i", 0.1794, 0.5788, 0.7453], ["O", "2i", 0.1515, 0.7346, 0.9436], ["O", "2i", 0.1845, 0.9167, 0.5975], ["O", "2i", 0.2599, 0.9418, 0.148], ["O", "2i", 0.2503, 0.5579, 0.3828], ["O", "2i", 0.2553, 0.1852, 0.7594], ["O", "2i", 0.4377, 0.2587, 0.2771]], "relaxed_in": "r²SCAN+U (U = 3 eV on Cu)", "starting_structure": "a guess, made by putting other elements into another crystal's structure, with its cell estimated from like compounds, by learned potentials and a fit to DFT's volumes"}, "values": {"sites": {"Gd": {"isomer_shift_mm_per_s": 0.58, "quadrupole_coupling_mm_per_s": -3.08, "Vzz_1e21_V_per_m2": -7.0, "asymmetry": 0.67, "Vzz_axis": "at 84° to its shortest bond (to O)"}}}, "ground_state": {"method": "r²SCAN+U", "program": "dft", "energy_above_hull_meV_per_atom": 0, "magnetic_order": "antiferromagnetic"}, "notes_on_the_results": {"notes": ["No hyperfine field is given, since in our tests at Eu and Gd its contact part was 3 to 8 times the whole measured field.", "The remaining notes are on the crystal's structure and ground state.", "The electrons with a U may settle in several states, and this is the lowest that a search found in this cell."]}, "run_times": {"this_property": ["r²SCAN single point, 2 runs (42 atoms, spin-polarised): 1.8 min (3×3×3 k-mesh) and 4.6 min (80 k-points) on 16 vCPUs (Intel Xeon).", "r²SCAN single point with electric field gradients (42 atoms, 80 k-points, spin-polarised): 3.1 min on 16 vCPUs (Intel Xeon).", "Together these used 2.6 vCPU-hours."]}}